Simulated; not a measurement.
{"formula": "Rb3Sm2YTe6", "space_group": "C2/m", "property": "effective masses", "method": {"name": "r²SCAN+rVV10 without spin–orbit coupling or phonons, as the bare bands' conductivity masses, averaged over each edge's carriers at 300 K", "program": "Our DFT code and BoltzTraP2 26.3.1", "known_error": "We have no test with 4f electrons in the core, and in our tests against HSE06 with spin–orbit coupling, r²SCAN's mean masses were 8% off for the electrons of 12 semiconductors and 13% off for the holes of nine, which were mostly too light."}, "notes": ["A carrier's mass is the harmonic mean over directions.", "The distance to the next band is the least at one k-point, among the states within 0.1 eV of the edge.", "Spin–orbit coupling on its heavy atoms can change the masses markedly.", "Real 4f levels, which are left out, can lie within the gap, and then take the place of a band edge.", "Coordinates of k are in the reciprocal axes of the conventional cell.", "The remaining notes are on the crystal's structure and ground state.", "Sm is calculated as trivalent, with its 4f electrons held in the core, so their moment and levels are left out. Its PAW file is pslibrary's, regenerated with an added f projector that was set by agreement with VASP.", "Sm's empty 4f level may really lie below the conduction band, and narrow the gap.", "The ground state leaves out spin–orbit coupling, which may narrow its gap.", "The gap in r²SCAN+rVV10 is typically 20 to 30% too narrow, by our tests."], "structure": {"cell": {"a": 7.852, "b": 13.6, "c": 8.838, "beta": 107.23}, "sites": [["Rb", "2a", 0, 0, 0], ["Rb", "4g", 0, 0.3319, 0], ["Sm", "4h", 0, 0.1665, 0.5], ["Y", "2d", 0, 0.5, 0.5], ["Te", "4i", 0.2391, 0, 0.7049], ["Te", "8j", 0.2327, 0.3353, 0.7042]], "relaxed_in": "r²SCAN+rVV10", "starting_structure": "a calculated one from the Alexandria database"}, "values": {"electron_mass_mₑ": 0.5, "electron_masses_by_direction_mₑ": {"along a": 0.43, "along b": 0.43, "normal to the ab plane": 0.72}, "electron_density_of_states_mass_mₑ": 1.3, "effective_density_of_conduction_states_at_300_K_per_cm3": 3.9e+19, "conduction_bottom_at": "zone-boundary point k = (0, 1, 0)", "distance_to_the_next_conduction_band_eV": 0.22, "hole_mass_mₑ": 0.54, "hole_masses_by_direction_mₑ": {"along a": 0.39, "along b": 0.39, "normal to the ab plane": 2.4}, "hole_density_of_states_mass_mₑ": 1.1, "effective_density_of_valence_states_at_300_K_per_cm3": 2.7e+19, "valence_top_at": "Γ", "distance_to_the_next_valence_band_eV": 0.0}, "ground_state": {"method": "r²SCAN+rVV10", "program": "our DFT code", "energy_above_hull_meV_per_atom": 1, "magnetic_order_without_4f_moments": "none"}, "notes_on_the_results": {"notes": ["Two bands meet at the valence top, to within 5 meV."]}, "run_times": {"this_property": ["Our DFT code, r²SCAN+rVV10 single point with band energies, 6 runs (12 atoms, 3×3×3 k-mesh): from 7 s (bands at 39 k-points) to 48 s (bands at 320 k-points) on 16 vCPUs, summing to 3.0 min.", "BoltzTraP2, band interpolation and Boltzmann transport (12 atoms, 6 bands, 803 irreducible k-points): 25 s on 4 vCPUs (AMD EPYC).", "Together these used 50 vCPU-minutes."]}}